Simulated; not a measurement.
{"material": "amorphous In₆₀Sn₄₀ oxide", "family": "amorphous oxide semiconductors", "design": {"base": "In", "second": "Sn", "second_percent": 40, "third": null, "third_percent": 0, "fourth": null, "fourth_percent": 0}, "nominal_atomic_percent": {"In": 22.22, "O": 62.96, "Sn": 14.81}, "method": "One cell of this glass, which learned potentials quenched from the melt and DFT then relaxed. One cell's values scatter about the glass's. Springs kept the hot anions from pairing. So fast a quench leaves more disorder than a real glass has, and the composition may really crystallise or unmix. VASP then calculated the cells in r²SCAN+rVV10 at one k-point, without spin. A cell counts as relaxed if no force is over 0.15 eV/Å. A learned potential proposes how the ions follow a strain or a field, and directions in which it slides are pinned. That can leave one cell's modulus a fifth too high. The moduli are Voigt's averages, an upper bound. Neighbours are counted within 1.32 times the cation's usual distance to its three nearest anions, and their means are over the cations. The mean bond length averages each kind of bond's median. The formation energy is from the elements' crystals and molecules, whose runs had their own cutoff and k-meshes, with no correction. The electrons' responses are plain r²SCAN's. The spectrum is of independent electrons on a finer mesh, with the empty bands raised by HSE06's shift. Tauc's line is fitted where α is 30,000 to 200,000 per cm, and no gap is given where it ends well below the cells' lowest transitions. The index is at 633 nm, from ε∞ in a finite field, with that spectrum's dispersion.", "check_against_measurements": {"summary": "Against measurements on dense films and bulk glasses of oxides and oxynitrides, this method's mean error, and its root-mean-square error in a change, were: density 1% low and 5% (45 cases); Young's modulus 18% low and 21% (29 cases); index 1% high and 3% (34 cases); dielectric constant κ 3% low and 37% (76 cases); Tauc gap 13% low and 23% (31 cases, and 1 with no value). Over amorphous materials of all sorts, they were 1% high and 2% for 50 bond lengths, and 1% high and 13% for 53 coordination numbers. No formation energy or thermal conductivity was compared.", "properties": {"density": {"bar": "met", "least_change_taken_as_resolved": "12%"}, "Young's modulus": {"bar": "missed, with an error in a change of 21% (23% among films), against a bar of 11% and 64% for predicting no change", "least_change_taken_as_resolved": "26%"}, "refractive index": {"bar": "missed, with an error in a change of 4.1% among films, against a bar of 3.5% and 19% for predicting no change", "least_change_taken_as_resolved": "7%"}, "dielectric constant κ": {"bar": "missed, with an error in a change of 37% (45% among films), against a bar of 15% and 90% for predicting no change", "least_change_taken_as_resolved": "57%"}, "mean bond length": {"bar": "missed, with an error in a change of 2.7% among films, against a bar of 2% and 22% for predicting no change", "least_change_taken_as_resolved": "4%"}, "mean coordination number": {"bar": "missed, with an error in a change of 13% (15% among films), against a bar of 10% and 69% for predicting no change", "least_change_taken_as_resolved": "17%"}}}, "atoms_in_the_cell": {"In": 22, "O": 63, "Sn": 15}, "density_g_per_cm3": 6.84, "youngs_modulus_gpa": 131.637, "mean_coordination": 5.838, "mean_bond_length_angstrom": 2.135, "formation_energy_ev_per_atom": -1.788, "bulk_modulus_gpa": 118.745, "shear_modulus_gpa": 50.043, "failures": [], "structure_from_the_learned_potential": {"cubic_cell_side_angstrom": 10.908, "positions_angstrom": {"In": [[3.46, 7.076, 1.204], [0.458, 4.87, 2.517], [6.768, 1.749, 7.251], [9.2, 7.514, 5.295], [2.606, 1.801, 2.34], [9.907, 2.443, 5.014], [3.943, 1.125, 9.708], [1.123, 5.537, 6.16], [8.391, 5.045, 3.321], [9.565, 1.571, 1.737], [10.332, 7.837, 1.167], [9.665, 4.789, 10.784], [7.781, 10.42, 4.041], [9.104, 4.753, 7.316], [6.243, 6.137, 6.263], [2.504, 4.069, 10.526], [5.847, 9.231, 7.047], [7.735, 10.281, 10.467], [3.743, 6.263, 8.637], [6.3, 4.175, 9.349], [7.846, 7.222, 9.619], [4.584, 9.204, 10.183]], "O": [[5.111, 4.896, 7.648], [8.227, 5.589, 5.319], [3.253, 8.39, 2.858], [7.328, 5.351, 10.808], [7.234, 7.991, 6.136], [0.686, 1.491, 9.385], [4.378, 2.851, 3.305], [4.234, 9.785, 5.588], [6.99, 3.627, 2.718], [8.235, 8.409, 0.583], [1.881, 3.616, 3.221], [8.459, 8.458, 3.405], [4.259, 0.379, 2.062], [7.846, 2.698, 5.549], [10.888, 6.415, 4.323], [5.13, 2.228, 6.055], [2.603, 6.271, 4.709], [5.39, 4.823, 4.852], [2.669, 3.99, 5.843], [5.986, 9.371, 3.393], [2.291, 0.15, 3.669], [1.201, 9.879, 7.798], [4.191, 9.962, 8.206], [9.701, 0.296, 10.585], [5.177, 2.444, 8.679], [5.672, 0.137, 10.688], [2.883, 1.602, 7.797], [4.054, 5.341, 2.188], [0.711, 1.171, 5.497], [4.549, 5.094, 10.499], [10.214, 3.939, 8.945], [10.334, 6.689, 7.085], [7.851, 0.512, 8.691], [3.09, 2.291, 0.331], [10.643, 3.967, 6.164], [6.436, 1.088, 3.608], [8.942, 2.829, 0.219], [0.467, 8.879, 10.515], [9.764, 9.608, 5.579], [7.772, 0.295, 1.535], [2.803, 10.503, 10.529], [1.375, 6.75, 1.825], [7.234, 10.753, 6.204], [9.595, 5.898, 1.78], [6.734, 6.182, 2.558], [2.578, 4.484, 8.507], [4.485, 7.509, 7.065], [9.959, 6.76, 10.003], [5.366, 8.033, 0.866], [1.548, 8.923, 5.261], [5.877, 2.906, 0.477], [3.212, 7.591, 10.13], [1.888, 7.265, 7.707], [7.488, 5.854, 8.099], [0.248, 9.024, 2.842], [9.637, 0.647, 3.722], [9.829, 3.412, 3.115], [7.873, 3.133, 8.357], [0.695, 0.981, 1.542], [9.909, 1.2, 7.394], [9.279, 8.9, 8.537], [6.555, 8.816, 9.172], [0.724, 4.324, 0.524]], "Sn": [[3.503, 4.554, 4.037], [3.851, 3.3, 7.262], [1.064, 0.982, 7.458], [0.444, 10.456, 4.289], [1.543, 7.641, 3.673], [6.898, 8.086, 2.152], [5.986, 1.253, 1.581], [8.919, 10.335, 7.26], [6.113, 2.901, 4.417], [5.833, 4.74, 1.355], [4.073, 10.041, 3.614], [0.861, 10.859, 10.734], [0.151, 7.919, 8.652], [2.867, 8.948, 6.885], [9.469, 2.05, 9.319]]}}, "structure_relaxed_by_dft": {"cubic_cell_side_angstrom": 10.887, "positions_angstrom": {"In": [[3.448, 7.056, 1.195], [0.456, 4.863, 2.517], [6.75, 1.743, 7.238], [9.187, 7.502, 5.284], [2.605, 1.794, 2.325], [9.895, 2.438, 5.017], [3.938, 1.115, 9.687], [1.132, 5.524, 6.16], [8.381, 5.038, 3.326], [9.539, 1.583, 1.754], [10.305, 7.831, 1.182], [9.627, 4.784, 10.771], [7.773, 10.392, 4.031], [9.085, 4.75, 7.3], [6.231, 6.13, 6.255], [2.46, 4.041, 10.48], [5.831, 9.223, 7.029], [7.722, 10.262, 10.441], [3.729, 6.245, 8.622], [6.281, 4.166, 9.331], [7.825, 7.21, 9.602], [4.578, 9.181, 10.167]], "O": [[5.093, 4.879, 7.626], [8.208, 5.576, 5.32], [3.248, 8.379, 2.849], [7.309, 5.347, 10.791], [7.226, 7.989, 6.118], [0.7, 1.51, 9.376], [4.383, 2.84, 3.279], [4.222, 9.783, 5.582], [6.995, 3.61, 2.707], [8.221, 8.398, 0.577], [1.886, 3.608, 3.2], [8.466, 8.433, 3.387], [4.255, 0.365, 2.044], [7.837, 2.689, 5.541], [10.871, 6.399, 4.315], [5.117, 2.216, 6.033], [2.61, 6.262, 4.705], [5.388, 4.809, 4.842], [2.663, 3.969, 5.815], [5.979, 9.337, 3.394], [2.294, 0.161, 3.669], [1.187, 9.861, 7.785], [4.169, 9.948, 8.196], [9.682, 0.296, 10.536], [5.164, 2.439, 8.66], [5.668, 0.135, 10.666], [2.884, 1.583, 7.77], [4.066, 5.344, 2.201], [0.718, 1.17, 5.496], [4.514, 5.091, 10.479], [10.196, 3.937, 8.931], [10.308, 6.685, 7.073], [7.817, 0.506, 8.664], [3.087, 2.287, 0.322], [10.634, 3.959, 6.161], [6.421, 1.074, 3.604], [8.914, 2.823, 0.225], [0.456, 8.864, 10.504], [9.758, 9.595, 5.566], [7.768, 0.292, 1.533], [2.796, 10.475, 10.52], [1.375, 6.732, 1.82], [7.214, 10.733, 6.177], [9.57, 5.894, 1.78], [6.73, 6.168, 2.557], [2.548, 4.47, 8.463], [4.475, 7.492, 7.045], [9.94, 6.744, 9.981], [5.361, 8.001, 0.858], [1.548, 8.907, 5.257], [5.87, 2.902, 0.467], [3.192, 7.582, 10.104], [1.881, 7.247, 7.7], [7.46, 5.843, 8.086], [0.26, 9.016, 2.833], [9.619, 0.648, 3.725], [9.818, 3.402, 3.116], [7.855, 3.13, 8.341], [0.686, 0.978, 1.552], [9.883, 1.198, 7.382], [9.256, 8.887, 8.526], [6.533, 8.795, 9.145], [0.706, 4.32, 0.522]], "Sn": [[3.504, 4.541, 4.025], [3.837, 3.283, 7.236], [1.059, 0.983, 7.454], [0.45, 10.443, 4.279], [1.546, 7.625, 3.667], [6.892, 8.068, 2.143], [5.978, 1.25, 1.576], [8.893, 10.311, 7.238], [6.111, 2.889, 4.407], [5.827, 4.731, 1.356], [4.072, 10.023, 3.607], [0.858, 10.843, 10.72], [0.146, 7.906, 8.646], [2.859, 8.93, 6.878], [9.448, 2.056, 9.302]]}}, "run_times": ["melt and quench on the learned potential PET-MAD-S 1.6 (with VASP's single points, to correct its pressure), 6 runs (97 to 100 atoms): 2,542 to 9,800 s each on 16 vCPUs (AMD EPYC, Intel Xeon).", "r²SCAN+rVV10 relaxation in VASP, 6 runs (97 to 100 atoms): 410 to 1,979 s each on 16 vCPUs (AMD EPYC, Intel Xeon).", "r²SCAN response to a field in VASP, 4 runs (97 to 100 atoms): 1,586 to 3,562 s each on 16 vCPUs (AMD EPYC, Intel Xeon).", "r²SCAN+rVV10 force constants in VASP, 4 runs (97 to 100 atoms): 699 to 1,330 s each on 16 vCPUs (AMD EPYC, Intel Xeon).", "r²SCAN+rVV10 elastic constants in VASP, 6 runs (97 to 100 atoms): 1,182 to 2,134 s each on 16 vCPUs (AMD EPYC, Intel Xeon).", "HSE06 levels in VASP, 4 runs (97 to 100 atoms): 287 to 420 s each on 16 vCPUs (AMD EPYC).", "r²SCAN optical spectrum in VASP, 4 runs (97 to 100 atoms): 1,245 to 1,935 s each on 16 vCPUs (AMD EPYC, Intel Xeon)."]}